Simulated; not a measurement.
{"subject": "A step of wet etching: the Ga–P bond of Ga(OH)₂(H₂O)–PH₂, attacked in water by H₃PO₄, with 4 further water molecules", "context": "The cluster is a free molecule that stands for one site of GaP, with no lattice to hold it. A metal starts with at most four neighbours here, fewer than it has in many solids, and so may react far more easily than its film. Its levels include its uptake of water, which is taken to be fast, so they aren't like for like with a nonmetal's. It can take up only the case's own few waters, which it shares with any second metal, so it may still have too few. The etchant is met in hot phosphoric acid. Clusters and etchants are crossed systematically, so this needn't be a workable etch, and one step's rate isn't a film's etch rate.", "cluster_smiles": "[OH][Ga:1]([OH])(<-[OH2])[PH2:2]", "etchant_smiles": "[OH:3]P(O)(O)=O", "numbered_atoms": "1 is the centre, 2 leaves it, and 3 or an atom like it attacks. Protons on N, O, S and halogens are free to move, so the names are of the starting forms.", "total_charge": 0, "method": {"search": "A learned potential (OrbMol-v2), with a correction for the solvent that we fitted to DFT, searched at random for the complexes, intermediates and saddles, with protons passing directly or by way of the other molecules. It kept only paths on which the named etchant breaks the named bond, though a water may bind the centre too, and which leave the cluster's other bonds whole. So an attack by another of the molecules, on another bond or on a capping group may be faster. Most of that search ran on a quicker network that we taught to copy the potential, which then refined the lowest. A second search tried more of the waters on each metal, and other ways of sharing them and their protons, at the minima and saddles of the likelier paths, and a third did so again at those that then seemed to decide the barrier. DFT converged those that seemed clearly lower, and ωB97M-V chose among them. B3LYP-D4 binds each of a metal's ligands about 10 kJ/mol more weakly than ωB97M-V. That, and its liking for H₃O⁺, were then allowed for in choosing those forms, the paths and the side wells. All structures are closed shells, so no path by way of radicals, or of the solid's own electrons and holes, was searched.", "structures_and_vibrations": "B3LYP-D4 in PySCF, in a C-PCM continuum of water with SMD's radii (but at least 2 Å for metals), then converged the lowest candidates, followed each saddle downhill to both its ends by relaxations in short steps, and gave the vibrations, by differences of its forces. Its basis is def2-SVP on H to F, and def2-TZVP on heavier atoms without the main groups' f functions, with diffuse functions on N, chalcogens and halogens. Every structure, vibration and energy here is from DFT or beyond. ", "energies": "Final energies are single points by PySCF, in the def2-TZVPD basis with density fitting, in SMD's continuum of water at 25 °C, with SMD18's radii for Br and I and at least 2 Å for each metal. Elements past Kr have def2's scalar-relativistic core potentials, and there is no other relativity, no spin–orbit coupling and no counterpoise correction. The second continuum is C-PCM, with 1.2 times the van der Waals radii (1.32 Å for H, and at least 2.4 Å for metals) and no surface tensions. The values in a vacuum are on the same structures. There most ions with two or more negative charges don't bind their last electrons, which only the basis holds in. CCSD(T) is a composite estimate of its basis limit in a vacuum, with ωB97M-V's solvation energy added: Hartree–Fock in quadruple zeta, MP2's correlation extrapolated from triple and quadruple zeta (both by PySCF), and Psi4's DLPNO-CCSD(T) less its local MP2 in triple zeta, with its normal cut-offs, but for a tight one on pairs and looser ones on triples. The bases are jun-cc-pV(n+d)Z for H, B to F and Al to Cl, cc-pwCVnZ for the d block, and aug-cc-pwCVnZ less its highest diffuse shell for the heavier p block, with core potentials from Cu on. The d block's outer cores and the heavier p block's d shells are correlated, and other cores are frozen. On 14 small reactions of ours, the local approximation was 0.014 eV (0.6% of their mean size) from canonical CCSD(T) on average, and at most 0.04 eV (3%), and bound every complex a little too weakly.", "charges_and_bond_orders": "Charges, Wiberg's bond orders (both in intrinsic atomic orbitals) and frontier levels are ωB97M-V's in SMD. Atoms are numbered by their lines in that point's own structure, and angles are in degrees.", "free_energies": "A free energy adds to each method's energy the zero-point and thermal terms of a rigid rotor and harmonic oscillator, with Grimme's free-rotor entropy for soft modes, at 1 mol/L. Each state is the lowest arrangement that was found for it, with no symmetry number or entropy of conformers, so values are for one bond. Changes of conformer and of hydrogen bonds, the moves of protons away from an intermediate's centre or within the reactants' and products' complexes, and a metal's uptake of water are all taken to be fast.", "barriers_and_rates": "The barrier is the largest rise in free energy along the path, from the separate reactants, their complex, or any intermediate that is reached before that rise's top. B3LYP-D4, with estimated thermal terms, judges which minima off the path are so reached. But where such a minimum seemed deep enough to raise the barrier, and its way in lay within about 30 kJ/mol of that top, ωB97M-V at 25 °C settles it for all methods. Every method's barrier is along the path that is lowest by ωB97M-V, which needn't be its own lowest. Rates are Eyring's, with no tunnelling or recrossing. The continuum is that of pure water at 25 °C at every temperature, which is a rough stand-in for a hot or concentrated bath, and its own entropy is counted in the energy. Bringing molecules together costs a gas's entropy here, so a barrier from the separate reactants probably grows too fast with temperature, by roughly 15 kJ/mol in 100 K, and these rates give no reliable activation energy."}, "known_errors": "These calculations missed their check against measurements, in every method. On 31 measured rates of molecules in water, ωB97M-V's barriers are 13 kJ/mol (17%) off on average, which is over a hundredfold in rate. It orders 49 of 53 clearly different pairs of molecules' rates rightly, but its differences are about as far off as the measured ones are large. Against 19 etch rates of Si, Ge and their compounds, each taken as one site's barrier, it's 27 kJ/mol (30%) off, and orders only 16 of 21 clear pairs rightly, so it doesn't predict selectivities. Its 22 activation energies are 30 kJ/mol (51%) too low on average. No molecule tested an oxidation, fluoride's attack on Si, or any bond of Si or Ge but Si–O, and nothing tested HfO₂, ZrO₂, a low-k film or any III–V compound but AlN. For metals, ωB97M-V's barriers are 15 kJ/mol (29%) too low on average for eight exchanges on dissolved Al and Ga. Against nine etch rates of metals' oxides they are 44 (54%) too low, and order only 8 of 14 clear pairs rightly. In our own tests, three new searches in place of the one, with an earlier and less thorough way of following them up, moved 102 barriers by 4 kJ/mol (6%) on average, 13 of them by over 10, and by at most 26. Converging and vibrating the structures again in a triple-zeta basis on every atom moved 21 smaller cases' barriers by 1.2 kJ/mol (1.4%) on average, and by at most 4. The forces leave out the grid's response. Adding it, on a finer grid, moved 34 structures' free energies by 0.3 kJ/mol on average (0.4% of a typical barrier), and by at most 3.", "separate_reactants": {"about": "The zero of every level is the cluster alone at 1 mol/L, and the etchant together with its waters at 1 mol/L, each in the continuum. Its metal has taken up no more water there, so the other levels include any that it then binds.", "cluster": {"centre": "Ga2", "centre's_charge": 1.12, "centre's_neighbours": [{"atoms": "Ga2–P5", "group": "PH₂, which leaves", "length_ang": 2.334, "bond_order": 0.93, "charge": -0.23}, {"atoms": "Ga2–O1", "group": "OH", "length_ang": 1.851, "bond_order": 0.69, "charge": -0.94, "hydrogen_bonds_accepted": 0, "angle_from_the_leaving_atom": 122}, {"atoms": "Ga2–O3", "group": "OH", "length_ang": 1.849, "bond_order": 0.69, "charge": -0.94, "hydrogen_bonds_accepted": 0, "angle_from_the_leaving_atom": 123}, {"atoms": "Ga2–O4", "group": "OH₂", "length_ang": 2.085, "bond_order": 0.33, "charge": -0.68, "hydrogen_bonds_accepted": 0, "angle_from_the_leaving_atom": 106}], "highest_filled_eV": -9.185, "lowest_empty_eV": 0.52}, "etchant_with_its_waters": {"molecules": "H₃PO₄ + 4 H₂O", "highest_filled_eV": -11.133}}, "mechanism": "binding first: the metal takes a new group, beside its waters or in place of one, and the bond breaks afterwards", "lowest_path_found": [{"point": "the reactants' complex", "molecules": "GaH₇PO₃⁺ + H₂PO₄⁻ + 4 H₂O", "free_energy_at_25_C_kJ_per_mol": {"ωB97M-V": -24.0, "PBE0-D3(BJ)": -34.8, "r²SCAN-D4": -35.6, "LC-ωPBE-D3(BJ)": -23.2, "ωB97M-V in C-PCM": -28.4}, "energy_without_thermal_terms_by_ωB97M-V_kJ_per_mol": -102.2, "centre": "Ga2", "centre's_charge": 1.12, "centre's_neighbours": [{"atoms": "Ga2–P5", "group": "PH₂, which leaves", "length_ang": 2.315, "bond_order": 1.01, "charge": -0.17}, {"atoms": "Ga2–O1", "group": "OH₂", "length_ang": 1.961, "bond_order": 0.46, "charge": -0.72, "hydrogen_bonds_accepted": 0, "angle_from_the_leaving_atom": 112}, {"atoms": "Ga2–O3", "group": "OH", "length_ang": 1.859, "bond_order": 0.65, "charge": -0.86, "hydrogen_bonds_accepted": 1, "angle_from_the_leaving_atom": 129}, {"atoms": "Ga2–O4", "group": "OH₂", "length_ang": 1.96, "bond_order": 0.46, "charge": -0.71, "hydrogen_bonds_accepted": 0, "angle_from_the_leaving_atom": 113}]}, {"point": "saddle 1", "what": "Between the two ends of its descents, Ga2–O10 forms.", "unstable_mode_per_cm": "89i", "that_mode_mostly_changes": ["Ga2–O10"], "free_energy_at_25_C_kJ_per_mol": {"ωB97M-V": 0.6, "PBE0-D3(BJ)": -3.0, "r²SCAN-D4": -4.6, "LC-ωPBE-D3(BJ)": 1.1, "ωB97M-V in C-PCM": -0.5}, "energy_without_thermal_terms_by_ωB97M-V_kJ_per_mol": -71.1, "centre": "Ga2", "centre's_charge": 1.08, "centre's_neighbours": [{"atoms": "Ga2–P5", "group": "PH₂, which leaves", "length_ang": 2.318, "bond_order": 0.98, "charge": -0.18}, {"atoms": "Ga2–O1", "group": "OH₂", "length_ang": 1.975, "bond_order": 0.43, "charge": -0.71, "hydrogen_bonds_accepted": 0, "angle_from_the_leaving_atom": 115}, {"atoms": "Ga2–O3", "group": "OH₂", "length_ang": 1.979, "bond_order": 0.45, "charge": -0.71, "hydrogen_bonds_accepted": 0, "angle_from_the_leaving_atom": 107}, {"atoms": "Ga2–O4", "group": "OH", "length_ang": 1.873, "bond_order": 0.6, "charge": -0.83, "hydrogen_bonds_accepted": 2, "angle_from_the_leaving_atom": 128}, {"atoms": "Ga2–O10", "group": "O(P)", "length_ang": 2.596, "bond_order": 0.16, "charge": -1.05, "hydrogen_bonds_accepted": 1, "angle_from_the_leaving_atom": 85}], "other_imaginary_modes_counted_as_real_per_cm": ["8i"]}, {"point": "intermediate 1", "what": "an intermediate with the bond whole, and a new group other than water on the metal", "molecules": "GaH₇P₂O₆ + 5 H₂O", "free_energy_at_25_C_kJ_per_mol": {"ωB97M-V": -35.2, "PBE0-D3(BJ)": -45.8, "r²SCAN-D4": -45.4, "LC-ωPBE-D3(BJ)": -37.5, "ωB97M-V in C-PCM": -43.9}, "energy_without_thermal_terms_by_ωB97M-V_kJ_per_mol": -111.0, "centre": "Ga2", "centre's_charge": 1.1, "centre's_neighbours": [{"atoms": "Ga2–P5", "group": "PH₂, which leaves", "length_ang": 2.323, "bond_order": 0.97, "charge": -0.2}, {"atoms": "Ga2–O1", "group": "OH₂", "length_ang": 1.963, "bond_order": 0.45, "charge": -0.71, "hydrogen_bonds_accepted": 0, "angle_from_the_leaving_atom": 112}, {"atoms": "Ga2–O3", "group": "OH", "length_ang": 1.86, "bond_order": 0.65, "charge": -0.87, "hydrogen_bonds_accepted": 1, "angle_from_the_leaving_atom": 127}, {"atoms": "Ga2–O10", "group": "O(P)", "length_ang": 1.902, "bond_order": 0.53, "charge": -0.97, "hydrogen_bonds_accepted": 0, "angle_from_the_leaving_atom": 108}]}, {"point": "saddle 2", "what": "Between the two ends of its descents, H24 moves from O11 to P5.", "unstable_mode_per_cm": "1136i", "that_mode_mostly_changes": ["O11–H24", "P5–H24"], "free_energy_at_25_C_kJ_per_mol": {"ωB97M-V": 30.8, "PBE0-D3(BJ)": 16.4, "r²SCAN-D4": 6.6, "LC-ωPBE-D3(BJ)": 18.2, "ωB97M-V in C-PCM": 25.9}, "energy_without_thermal_terms_by_ωB97M-V_kJ_per_mol": -40.6, "centre": "Ga2", "centre's_charge": 1.12, "centre's_neighbours": [{"atoms": "Ga2–P5", "group": "PH₃, which leaves", "length_ang": 2.37, "bond_order": 0.77, "charge": 0.02}, {"atoms": "Ga2–O1", "group": "OH₂", "length_ang": 2.126, "bond_order": 0.32, "charge": -0.71, "hydrogen_bonds_accepted": 0, "angle_from_the_leaving_atom": 92}, {"atoms": "Ga2–O3", "group": "OH", "length_ang": 1.842, "bond_order": 0.71, "charge": -0.93, "hydrogen_bonds_accepted": 0, "angle_from_the_leaving_atom": 127}, {"atoms": "Ga2–O4", "group": "OH₂", "length_ang": 2.129, "bond_order": 0.34, "charge": -0.72, "hydrogen_bonds_accepted": 0, "angle_from_the_leaving_atom": 93}, {"atoms": "Ga2–O9", "group": "O(P)", "length_ang": 1.9, "bond_order": 0.53, "charge": -0.99, "hydrogen_bonds_accepted": 0, "angle_from_the_leaving_atom": 116}], "other_changing_bonds": [{"atoms": "P5–H24", "length_ang": 1.65, "bond_order": 0.59}, {"atoms": "O11–H24", "length_ang": 1.303, "bond_order": 0.34}]}, {"point": "intermediate 2", "what": "an intermediate with the bond whole, and a new group other than water on the metal", "molecules": "GaH₉P₂O₇ + 4 H₂O", "free_energy_at_25_C_kJ_per_mol": {"ωB97M-V": -6.2, "PBE0-D3(BJ)": -6.7, "r²SCAN-D4": -18.1, "LC-ωPBE-D3(BJ)": -15.8, "ωB97M-V in C-PCM": -2.4}, "energy_without_thermal_terms_by_ωB97M-V_kJ_per_mol": -85.1, "centre": "Ga2", "centre's_charge": 1.16, "centre's_neighbours": [{"atoms": "Ga2–P5", "group": "PH₃, which leaves", "length_ang": 2.419, "bond_order": 0.69, "charge": 0.33}, {"atoms": "Ga2–O1", "group": "OH", "length_ang": 1.85, "bond_order": 0.67, "charge": -0.88, "hydrogen_bonds_accepted": 1, "angle_from_the_leaving_atom": 121}, {"atoms": "Ga2–O3", "group": "OH₂", "length_ang": 2.062, "bond_order": 0.38, "charge": -0.72, "hydrogen_bonds_accepted": 0, "angle_from_the_leaving_atom": 87}, {"atoms": "Ga2–O4", "group": "OH₂", "length_ang": 2.101, "bond_order": 0.34, "charge": -0.7, "hydrogen_bonds_accepted": 0, "angle_from_the_leaving_atom": 89}, {"atoms": "Ga2–O8", "group": "O(P)", "length_ang": 1.856, "bond_order": 0.59, "charge": -0.99, "hydrogen_bonds_accepted": 0, "angle_from_the_leaving_atom": 114}]}, {"point": "saddle 3", "what": "Between the two ends of its descents, Ga2–P5 breaks.", "unstable_mode_per_cm": "61i", "that_mode_mostly_changes": ["Ga2–P5"], "free_energy_at_25_C_kJ_per_mol": {"ωB97M-V": -22.6, "PBE0-D3(BJ)": -17.8, "r²SCAN-D4": -25.9, "LC-ωPBE-D3(BJ)": -24.5, "ωB97M-V in C-PCM": -29.6}, "energy_without_thermal_terms_by_ωB97M-V_kJ_per_mol": -85.3, "note": "By ωB97M-V, with the thermal terms, it lies under a neighbouring minimum, and so is no barrier from that side.", "centre": "Ga2", "centre's_charge": 1.3, "centre's_neighbours": [{"atoms": "Ga2–P5", "group": "PH₃, which leaves", "length_ang": 3.1, "bond_order": 0.23, "charge": 0.13}, {"atoms": "Ga2–O1", "group": "OH", "length_ang": 1.838, "bond_order": 0.68, "charge": -0.87, "hydrogen_bonds_accepted": 1, "angle_from_the_leaving_atom": 87}, {"atoms": "Ga2–O3", "group": "OH", "length_ang": 1.837, "bond_order": 0.68, "charge": -0.88, "hydrogen_bonds_accepted": 1, "angle_from_the_leaving_atom": 79}, {"atoms": "Ga2–O4", "group": "OH₂", "length_ang": 1.969, "bond_order": 0.44, "charge": -0.71, "hydrogen_bonds_accepted": 0, "angle_from_the_leaving_atom": 173}, {"atoms": "Ga2–O10", "group": "O(P)", "length_ang": 1.885, "bond_order": 0.52, "charge": -0.97, "hydrogen_bonds_accepted": 0, "angle_from_the_leaving_atom": 74}]}, {"point": "the products' complex", "molecules": "GaH₆PO₇ + H₃P + 4 H₂O", "free_energy_at_25_C_kJ_per_mol": {"ωB97M-V": -35.0, "PBE0-D3(BJ)": -32.7, "r²SCAN-D4": -40.0, "LC-ωPBE-D3(BJ)": -38.0, "ωB97M-V in C-PCM": -36.9}, "energy_without_thermal_terms_by_ωB97M-V_kJ_per_mol": -95.9, "centre": "Ga2", "centre's_charge": 1.39, "centre's_neighbours": [{"atoms": "Ga2–P5", "group": "PH₃, which leaves", "length_ang": 4.038, "bond_order": 0, "charge": 0.04}, {"atoms": "Ga2–O1", "group": "OH", "length_ang": 1.838, "bond_order": 0.68, "charge": -0.87, "hydrogen_bonds_accepted": 1}, {"atoms": "Ga2–O3", "group": "OH", "length_ang": 1.831, "bond_order": 0.7, "charge": -0.88, "hydrogen_bonds_accepted": 1}, {"atoms": "Ga2–O4", "group": "OH₂", "length_ang": 1.917, "bond_order": 0.49, "charge": -0.73, "hydrogen_bonds_accepted": 0}, {"atoms": "Ga2–O10", "group": "O(P)", "length_ang": 1.872, "bond_order": 0.54, "charge": -0.97, "hydrogen_bonds_accepted": 0}]}], "barrier": {"at_25_C_kJ_per_mol": {"ωB97M-V": 66.0, "PBE0-D3(BJ)": 62.3, "r²SCAN-D4": 52.0, "LC-ωPBE-D3(BJ)": 55.7, "ωB97M-V in C-PCM": 69.8}, "range_over_the_methods_kJ_per_mol": 17.8, "that_range_as_percent_of_ωB97M-V's_barrier": 27, "by_ωB97M-V_it_runs": "from intermediate 1 to saddle 2", "its_parts_by_ωB97M-V_kJ_per_mol": {"energy_in_a_vacuum": 102.3, "the_continuum": -31.9, "zero_point_energy": -7.8, "thermal_enthalpy": -1.6, "minus_T_times_entropy": 5.0}, "the_same_rise_by_the_structures'_B3LYP-D4_kJ_per_mol": 65.3}, "rates": [{"celsius": 25, "barrier_by_ωB97M-V_kJ_per_mol": 66.0, "log10_of_the_rate_per_second_with_1_mol_per_L_of_etchant": {"ωB97M-V": 1.2, "PBE0-D3(BJ)": 1.9, "r²SCAN-D4": 3.7, "LC-ωPBE-D3(BJ)": 3.0, "ωB97M-V in C-PCM": 0.6}}, {"celsius": 80, "barrier_by_ωB97M-V_kJ_per_mol": 66.6, "log10_of_the_rate_per_second_with_1_mol_per_L_of_etchant": {"ωB97M-V": 3.0, "PBE0-D3(BJ)": 3.6, "r²SCAN-D4": 5.1, "LC-ωPBE-D3(BJ)": 4.6, "ωB97M-V in C-PCM": 2.5}}, {"celsius": 160, "barrier_by_ωB97M-V_kJ_per_mol": 67.2, "log10_of_the_rate_per_second_with_1_mol_per_L_of_etchant": {"ωB97M-V": 4.8, "PBE0-D3(BJ)": 5.3, "r²SCAN-D4": 6.5, "LC-ωPBE-D3(BJ)": 6.1, "ωB97M-V in C-PCM": 4.4}}], "net_reaction": {"about": "That bond's reaction with the neutral reagent, between separate molecules in the continuum with no explicit water, each at 1 mol/L but for water, which is pure. Against eight measured equilibria, ωB97M-V's net reactions are 28 kJ/mol (109%) too favourable for the four in which HF replaces a borate's OH, and 6 (47%) off on average for the rest.", "smiles": "O=P(O)(O)O + [OH][Ga]([OH])(<-[OH2])[PH2] >> O=P(O)(O)[O][Ga]([OH])([OH])<-[OH2] + P", "free_energy_at_25_C_kJ_per_mol": {"ωB97M-V": -54.9, "PBE0-D3(BJ)": -47.9, "r²SCAN-D4": -54.7, "LC-ωPBE-D3(BJ)": -55.5, "CCSD(T)": -52.4, "ωB97M-V in C-PCM": -61.3}, "energy_without_thermal_terms_by_ωB97M-V_kJ_per_mol": -61.0}, "other_saddles_or_held_points": {"about": "These are the structures' own B3LYP-D4 energies, with no thermal terms, above the reactants' complex. None is on the paths above.", "list": [{"between": ["intermediate 2", "an intermediate with the bond whole, and no new group other than water on the metal"], "is_a_saddle": true, "energy_kJ_per_mol": 57.4, "changing_bonds_ang": ["O–H 1.50", "Ga–O 2.65", "O–H 1.04"]}, {"between": ["the reactants' complex", "an intermediate with the bond whole, and no new group other than water on the metal"], "is_a_saddle": true, "energy_kJ_per_mol": 75.0, "changing_bonds_ang": ["P–H 1.59", "O–H 1.37"]}]}, "starts_in_the_search": 9563, "series": ["Ga(OH)₂(H₂O) bound to an element of group V, in which what changes is the group that leaves", "M(OH)₂(H₂O)–PH₂, in which what changes is the element M", "Ga(OH)₂(H₂O)–PH₂ with each etchant"], "structures_ang": {"the separate cluster": ["O -1.151 -0.376 1.801", "Ga -0.416 0.372 0.276", "O -0.012 2.095 0.812", "O 1.518 -0.405 0.326", "P -1.247 -0.120 -1.848", "H -1.547 -1.241 1.620", "H 0.282 2.644 0.070", "H 1.588 -1.322 0.006", "H 1.930 -0.399 1.209", "H -0.044 0.250 -2.509", "H -0.902 -1.498 -1.764"], "the reactants' complex": ["O 1.710 -0.774 0.274", "Ga 0.380 -2.119 0.793", "O 0.090 -1.713 2.584", "O -1.230 -1.258 0.081", "P 0.811 -4.167 -0.197", "O -0.676 3.120 2.356", "P -0.320 1.652 1.838", "O -0.312 0.786 3.168", "O 1.049 1.620 1.198", "O -1.470 1.225 0.953", "O -1.568 1.893 -1.673", "O -1.116 -0.652 -2.481", "O 1.650 -0.217 -2.266", "O 1.195 2.387 -1.482", "H 1.514 0.134 0.665", "H 0.690 -2.185 3.180", "H -1.378 -0.326 0.441", "H -1.224 -1.152 -0.919", "H 1.943 -4.415 0.627", "H -0.094 -4.863 0.651", "H 0.042 3.564 2.839", "H -0.133 -0.204 2.991", "H 1.739 -0.626 -0.733", "H -1.608 1.726 -0.695", "H -2.319 2.468 -1.882", "H -1.397 0.290 -2.351", "H -1.715 -1.034 -3.140", "H 0.736 -0.483 -2.504", "H 1.570 0.758 -2.104", "H 1.207 2.183 -0.518", "H 0.237 2.381 -1.692"], "saddle 1": ["O 0.288 1.019 1.074", "Ga 1.020 -0.539 0.108", "O 0.176 -1.901 1.269", "O -0.052 -0.754 -1.412", "P 3.315 -0.821 0.283", "O -0.112 2.828 -2.505", "P 1.324 2.111 -2.421", "O 2.301 2.981 -3.136", "O 1.148 0.743 -3.246", "O 1.610 1.743 -0.978", "O -2.375 -1.527 1.751", "O -1.985 1.076 -1.641", "O -2.342 1.103 1.011", "O 1.544 -2.161 3.524", "H -0.716 1.083 1.120", "H -0.810 -1.782 1.454", "H -0.270 -1.684 -1.578", "H 0.695 0.052 -2.681", "H 3.248 -2.239 0.368", "H 3.517 -0.802 -1.122", "H -0.858 2.252 -2.180", "H -2.824 1.852 1.393", "H 0.605 1.719 0.445", "H -2.947 -2.032 1.153", "H -1.353 0.305 -1.592", "H -2.506 -0.580 1.501", "H -2.659 0.837 -2.295", "H -2.409 1.185 0.024", "H 0.644 -2.016 2.147", "H 1.145 -2.745 4.188", "H 1.639 -1.305 3.972"], "intermediate 1": ["O -1.955 -0.188 0.850", "Ga -1.338 0.666 -0.806", "O -1.712 2.431 -0.356", "O 2.721 -2.262 -1.716", "P -2.085 -0.477 -2.686", "O 1.343 -0.420 1.544", "P 1.679 0.416 0.338", "O 2.983 -0.063 -0.392", "O 2.086 1.886 0.741", "O 0.551 0.464 -0.707", "O -0.029 3.212 1.517", "O -0.453 -2.351 1.066", "O 0.135 -3.048 -1.529", "O -0.722 0.891 2.893", "H -1.599 0.296 1.669", "H -1.803 2.996 -1.139", "H 2.934 -2.137 -2.654", "H 1.765 -2.542 -1.696", "H -3.441 -0.073 -2.560", "H -1.728 0.559 -3.590", "H -0.691 3.042 0.780", "H 2.886 -0.935 -0.919", "H 1.314 2.454 1.067", "H -0.543 -3.000 1.780", "H -0.006 4.169 1.671", "H 0.293 -1.742 1.321", "H -1.558 -1.104 0.933", "H -0.473 -2.497 -2.052", "H -0.106 -2.856 -0.591", "H 0.085 0.401 2.612", "H -0.532 1.813 2.612"], "saddle 2": ["O -2.089 -1.503 -1.944", "Ga -0.654 0.047 -1.696", "O -1.048 0.632 -3.398", "O 0.536 1.748 -1.227", "P 1.035 -1.489 -1.062", "O -2.818 1.497 1.823", "P -1.481 0.846 1.204", "O -1.316 -0.467 1.944", "O -1.811 0.619 -0.300", "O -0.328 1.826 1.335", "O 1.143 -1.437 1.876", "O 2.174 1.049 1.889", "O -2.186 -2.588 0.473", "O 3.155 1.403 -0.668", "H -2.194 -1.979 -1.066", "H -0.509 1.406 -3.619", "H 0.279 1.973 -0.294", "H 1.523 1.623 -1.177", "H 2.236 -1.132 -1.701", "H 0.753 -2.731 -1.660", "H -3.032 2.372 1.458", "H 0.193 -1.120 1.990", "H 2.943 1.313 0.293", "H 1.182 -1.561 0.579", "H 1.673 -0.605 2.009", "H 2.528 1.496 2.673", "H 1.249 1.398 1.760", "H -1.911 -1.830 1.053", "H -3.067 -2.843 0.785", "H 3.677 2.217 -0.738", "H -1.833 -2.178 -2.593"], "intermediate 2": ["O -1.157 -1.253 -1.429", "Ga -0.945 0.363 -0.554", "O 0.495 1.077 -1.846", "O -2.461 -0.200 0.787", "P -2.264 2.294 -1.174", "O 2.565 0.964 1.442", "P 1.411 0.000 1.556", "O 0.114 0.631 0.946", "O 1.790 -1.258 0.609", "O 1.088 -0.521 2.939", "O 2.029 2.763 -0.483", "O -1.323 -1.662 2.690", "O 2.215 -0.937 -2.095", "O -0.212 -2.992 0.457", "H -0.591 -1.318 -2.212", "H 1.144 0.348 -2.066", "H -2.094 -0.754 1.541", "H -3.171 -0.725 0.384", "H -1.610 3.515 -0.943", "H -2.575 2.347 -2.542", "H -0.707 -2.731 1.262", "H 2.296 2.134 0.245", "H -0.633 -2.465 -0.270", "H -3.505 2.450 -0.540", "H 2.851 2.993 -0.942", "H -1.763 -1.869 3.528", "H 3.125 -0.673 -2.296", "H 1.056 1.772 -1.386", "H 1.084 -1.976 0.596", "H -0.445 -1.236 2.913", "H 2.193 -1.083 -1.119"], "saddle 3": ["O 0.604 -1.071 -2.338", "Ga -0.277 -0.948 -0.730", "O -1.670 -2.025 -0.207", "O 1.175 -1.603 0.428", "P -2.619 0.343 -2.298", "O 1.275 1.978 1.399", "P -0.234 1.576 1.200", "O -0.819 0.873 2.380", "O -0.994 2.966 1.062", "O -0.360 0.841 -0.143", "O -3.134 -0.614 1.684", "O 0.232 -1.597 2.866", "O 2.718 0.600 -2.350", "O 2.975 0.350 0.276", "H 0.009 -0.916 -3.087", "H -1.338 -2.804 0.268", "H 1.949 -0.971 0.422", "H 0.875 -1.669 1.392", "H -3.578 0.744 -1.337", "H -3.548 -0.127 -3.260", "H 1.963 1.365 0.979", "H 0.907 -1.544 3.560", "H -0.691 3.531 0.330", "H -2.682 -1.154 0.994", "H -2.412 -0.036 2.008", "H -0.161 -0.691 2.810", "H 1.946 -0.025 -2.426", "H -2.432 1.623 -2.875", "H 3.425 0.205 -2.882", "H 3.005 0.485 -0.717", "H 3.891 0.315 0.591"], "the products' complex": ["O 0.459 -1.298 -1.953", "Ga -0.318 -1.235 -0.289", "O -1.761 -2.279 0.138", "O 1.122 -1.610 0.919", "P -1.770 1.294 -3.082", "O 1.030 2.137 0.217", "P -0.357 1.743 0.844", "O -0.274 1.666 2.327", "O -1.368 2.928 0.494", "O -0.896 0.497 0.124", "O -2.074 -2.227 2.845", "O 0.279 -0.866 3.227", "O 2.038 0.836 -1.783", "O 3.371 -0.476 0.232", "H -0.202 -1.174 -2.653", "H -1.678 -3.185 -0.199", "H 2.013 -1.191 0.679", "H 0.875 -1.334 1.878", "H -0.768 2.145 -2.548", "H -2.749 1.646 -2.118", "H 1.353 1.655 -0.616", "H 0.072 0.074 3.002", "H -1.512 3.069 -0.459", "H -2.024 -2.271 1.854", "H -2.875 -1.715 3.036", "H -0.596 -1.328 3.199", "H 1.453 0.057 -2.009", "H -2.220 2.229 -4.053", "H 2.243 1.297 -2.610", "H 3.098 0.029 -0.568", "H 4.035 -1.113 -0.076"]}, "run_times": ["search by a learned potential (OrbMol-v2) plus a model of solvation (31 atoms): 812 s on 32 vCPUs (Intel Xeon).", "convergence of saddles, with the descents to their ends, by B3LYP-D4 in C-PCM water, in PySCF, 6 runs (31 atoms): 481 to 1,366 s each on 16 vCPUs (AMD EPYC, Intel Xeon).", "relaxation of the lowest candidates by B3LYP-D4 in C-PCM water, in PySCF, 5 runs (31 atoms): 528 to 1,138 s each on 16 vCPUs (AMD EPYC, Intel Xeon).", "search by a learned potential (OrbMol-v2) plus a model of solvation, 6 runs (11 to 31 atoms): 83 to 1,991 s each on 16 vCPUs (AMD EPYC, Intel Xeon).", "vibrations by B3LYP-D4 in C-PCM water, in PySCF, 7 runs (31 atoms): 803 to 1,435 s each on 32 vCPUs (AMD EPYC, Intel Xeon).", "def2-TZVPD single points in PySCF, in four functionals in SMD water, and in ωB97M-V also in C-PCM and a vacuum, 11 runs (31 atoms): 796 to 1,504 s each on 8 vCPUs (AMD EPYC, Intel Xeon).", "relaxation of the lowest candidates by B3LYP-D4 in C-PCM water, in PySCF, 3 runs (4 to 11 atoms): 14 to 141 s each on 4 vCPUs (AMD EPYC).", "vibrations by B3LYP-D4 in C-PCM water, in PySCF, 3 runs (4 to 11 atoms): 8 to 197 s each on 4 vCPUs (AMD EPYC).", "relaxation of the lowest candidates by B3LYP-D4 in C-PCM water, in PySCF, 3 runs (15 to 20 atoms): 146 to 332 s each on 8 vCPUs (AMD EPYC).", "vibrations by B3LYP-D4 in C-PCM water, in PySCF, 3 runs (15 to 20 atoms): 239 to 352 s each on 16 vCPUs (AMD EPYC, Intel Xeon).", "def2-TZVPD single points in PySCF, in four functionals in SMD water, and in ωB97M-V also in C-PCM and a vacuum, 6 runs (4 to 20 atoms): 18 to 464 s each on 4 vCPUs (AMD EPYC, Intel Xeon).", "search by a learned potential (OrbMol-v2) plus a model of solvation, 2 runs (4 to 8 atoms): 14 to 161 s each on 4 vCPUs (AMD EPYC)."]}